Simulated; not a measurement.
{"formula": "RbNpCl5", "space_group": "C2/c", "property": "band gap", "method": {"name": "HSE06, without phonons or spin–orbit coupling", "program": "dft", "known_error": "We have no test on such magnets, and in our tests on four magnetic dioxides of actinides HSE06 missed the measured gap by 0.3 eV on average."}, "notes": ["Spin–orbit coupling, which is left out, splits a partly filled f shell, and may change this gap markedly.", "Coordinates of k are in the reciprocal axes of the conventional cell.", "The remaining notes are on the crystal's structure and ground state.", "A partly filled 5f shell has several states in r²SCAN, and a calculation can end in one that is up to 0.1 eV per atom above the lowest, with another gap and another ranking of the magnetic orders.", "The ground state's moments on neptunium are the spins alone, without the orbital moments that spin–orbit coupling brings. The real moments on neptunium, and their order, may be quite different, or they may vanish.", "r²SCAN puts the filled 5f levels of neptunium too high and the empty ones too low, so the real gap may be much wider than r²SCAN's, as it was by 1.5 to 2 eV in our tests of three dioxides.", "r²SCAN+rVV10 can choose the wrong magnetic order, or give one to a crystal that really has none."], "caution": "The crystal's structure or ground state is in some doubt; see the notes after the results.", "values": {"band_gap_eV": 3.26, "gap_type": "indirect, but nearly direct", "valence_top_at": "zone-boundary point k = (0, 0, 0.5)", "conduction_bottom_at": "zone-boundary point k = (1, 0, −0.5)", "least_direct_gap_eV": 3.28, "least_direct_gap_at": "zone-boundary point k = (0, 0, 0.5)", "band_gap_with_spin_orbit_eV": null}, "structure": {"cell": {"a": 11.707, "b": 7.352, "c": 10.957, "beta": 114.44}, "sites": [["Rb", "4e", 0, 0.5016, 0.25], ["Np", "4a", 0, 0, 0], ["Cl", "4e", 0, 0.0355, 0.25], ["Cl", "8f", 0.1205, 0.3025, 1.042], ["Cl", "8f", 0.1998, 0.1831, 0.6172]], "relaxed_in": "r²SCAN+rVV10", "starting_structure": "a calculated one from the Alexandria database"}, "ground_state": {"method": "r²SCAN+rVV10", "program": "dft", "energy_above_hull_meV_per_atom": 45, "band_gap_eV": 1.54, "band_gap_with_spin_orbit_eV": 1.48, "magnetic_order": "antiferromagnetic"}, "notes_on_the_results": {"notes": ["HSE06 with spin–orbit coupling isn't set up here for magnets. The change that the coupling makes in r²SCAN+rVV10 would leave a gap of 3.20 eV, but what it does to this partly filled shell there needn't hold in HSE06.", "The remaining notes are on the crystal's structure and ground state.", "The crystal's relaxation moved far from the starting structure."]}, "run_times": {"this_property": ["HSE06 single point with band energies, 2 runs (14 atoms, 18 k-points, spin-polarised): 6.3 min (bands at 7 k-points) and 18 min (bands at 5 k-points) on 16 vCPUs (Intel Xeon).", "PBEsol+U single point, 2 runs (14 atoms, 9 k-points, spin-polarised): 16 to 28 s each on 4 vCPUs.", "PBEsol+U single point (14 atoms, 9 k-points, spin-polarised): 21 s on 16 vCPUs (AMD EPYC).", "PBEsol+U search for the lowest filling of the orbitals (14 atoms, 9 k-points, spin-polarised, light settings): 3.4 min on 4 vCPUs (Intel Xeon).", "Together these used 7.0 vCPU-hours."]}}